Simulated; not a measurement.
{"formula": "Cs2SnIBr3", "space_group": "I4mm", "property": "electric field gradients and quadrupole couplings", "method": {"name": "r²SCAN+rVV10", "program": "dft", "known_error": "In our tests on 74 crystals, 83 quadrupole couplings of various elements lay typically 10% from the measured ones, and within 25% four times in five, though small ones can be far off."}, "notes": ["The gradients are for atoms at rest. Vzz is the tensor's principal value of largest size. A coupling is the size of eQVzz/h, for the isotope's tabulated quadrupole moment Q (Stone, IAEA, INDC(NDS)-0833, 2021). A site's number counts its element's sites in the structure's order.", "Spin–orbit coupling is left out, which can move the gradients at and beside Sn and I. In our tests it moved some heavy elements' by next to nothing, and Bi's in Bi₂Se₃ by over half.", "The remaining notes are on the crystal's structure and ground state.", "The gap of a halide in r²SCAN+rVV10 is typically 25 to 35% too narrow, by our tests.", "With spin–orbit coupling a gap in r²SCAN+rVV10 is usually too narrow, so it needn't be nearer the real one than the gap without."], "structure": {"cell": {"a": 5.752, "c": 18.494}, "sites": [["Cs", "2a", 0, 0, 0], ["Cs", "2a", 0, 0, 0.2721], ["Sn", "2a", 0, 0, 0.6259], ["I", "2a", 0, 0, 0.7999], ["Br", "2a", 0, 0, 0.4697], ["Br", "4b", 0, 0.5, 0.1304]], "relaxed_in": "r²SCAN+rVV10", "starting_structure": "a calculated one from the Open Quantum Materials Database"}, "values": {"sites": {"Cs1": {"Vzz_1e21_V_per_m2": -2.48, "asymmetry": 0.0, "isotope": "133Cs", "quadrupole_coupling_size_MHz": 0.206, "highest_NQR_line_MHz": 0.044}, "Cs2": {"Vzz_1e21_V_per_m2": -0.009, "asymmetry": 0.0, "isotope": "133Cs", "quadrupole_coupling_size_MHz": 0.0007, "highest_NQR_line_MHz": 0.0002}, "Sn": {"Vzz_1e21_V_per_m2": -0.82, "asymmetry": 0.0}, "I": {"Vzz_1e21_V_per_m2": 13.6, "asymmetry": 0.0, "isotope": "127I", "quadrupole_coupling_size_MHz": 226, "highest_NQR_line_MHz": 67.7}, "Br1": {"Vzz_1e21_V_per_m2": 14.0, "asymmetry": 0.0, "Vzz_axis": "along c (towards a neighbouring Sn)", "isotope": "79Br", "quadrupole_coupling_size_MHz": 105, "highest_NQR_line_MHz": 52.4}, "Br2": {"Vzz_1e21_V_per_m2": 22.6, "asymmetry": 0.15, "Vzz_axis": "at right angles to c (towards a neighbouring Sn)", "isotope": "79Br", "quadrupole_coupling_size_MHz": 169, "highest_NQR_line_MHz": 84.6}}}, "ground_state": {"method": "r²SCAN+rVV10", "program": "dft", "energy_above_hull_meV_per_atom": 12, "magnetic_order": "none"}, "notes_on_the_results": {"notes": ["By Löwdin's projections, Br1's p orbital along the axis of Vzz holds 1.70 electrons, and the two across it 1.88 each on average; Br2's p orbital along the axis of Vzz holds 1.62 electrons, and the two across it 1.87 each on average. These counts move charge from anions to cations, so they compare only between sites with like neighbours, and to about 0.03 electron. In our tests such counts followed large changes of a gradient, but not always those of about 10%."]}, "run_times": {"this_property": ["r²SCAN+rVV10 single point with electric field gradients (7 atoms, 147 k-points): 27 s on 4 vCPUs (Intel Xeon).", "r²SCAN+rVV10 single point (7 atoms, 147 k-points): 45 s on 4 vCPUs (Intel Xeon).", "Together these used 4.8 vCPU-minutes."]}}